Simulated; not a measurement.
{"formula": "Ba3ThSe5S2", "space_group": "Imm2", "property": "point defect", "of": {"defect": "Cl on S's site"}, "method": {"name": "HSE06 supercell at one k-point, with the atoms held where r²SCAN+rVV10 left them after a search in PBEsol, and corrected for its size", "program": "VASP 6.6.1, with our DFT code for the band gap and the permittivities, and pydefect 0.10.1 for the correction", "known_error": "Twenty donors' levels were 0.13 eV from measured ones on average, but the eight deeper than 0.1 eV were 0.3 off and the worst 1.2; it binds localised holes less deeply than our study in r²SCAN, by up to 2 eV in the widest gaps."}, "notes": ["Charges from +1 to −1 were calculated, in a supercell of 55 atoms whose images lie 11.7 Å apart. There, at one mean-value k-point, away from Γ, VASP relaxed eleven defect structures with PBEsol, and then, with r²SCAN+rVV10, the best at each charge that the defect held. A relaxation stops, often at its first step in the second functional, once it is predicted to gain under 4 meV more in the first or 8 meV in the second, and that gain is counted. One that runs out of steps may have up to 50 meV left. The size correction (after Kumagai and Oba) uses a static permittivity of 10.3 to 13.3 by axis.", "Only the nearest neighbours are listed, so longer bonds may be left out.", "The remaining notes are on the crystal's structure and ground state.", "The gap in r²SCAN+rVV10 is typically 20 to 30% too narrow, by our tests."], "caution": "Some of these results are doubtful; see the notes after them.", "structure": {"cell": {"a": 5.818, "b": 12.45, "c": 9.342}, "sites": [["Ba", "2a", 0, 0, 0], ["Ba", "4d", 0, 0.2625, 0.2986], ["Th", "2b", 0, 0.5, 0.92], ["Se", "2a", 0, 0, 0.3603], ["Se", "4d", 0, 0.2652, 0.9537], ["Se", "4d", 0, 0.4046, 0.6177], ["S", "4c", 0.3196, 0, 0.7088]], "relaxed_in": "r²SCAN+rVV10", "starting_structure": "a calculated one, made by putting other elements into a structure from the Materials Project or the Crystallography Open Database and relaxing it with the learned potential PET-OMat"}, "values": {"host_band_gap_eV": 2.48, "stable_charges": [1, -1], "transition_levels": [{"charges": "+1/-1", "above_valence_band_eV": 0.99, "below_conduction_band_eV": 1.49}]}, "ground_state": {"method": "r²SCAN+rVV10", "program": "our DFT code", "energy_above_hull_meV_per_atom": 33, "magnetic_order": "none"}, "notes_on_the_results": {"notes": ["VASP then ran HSE06 on four of the defect's structures and on the perfect cell, with the atoms held. Those are the states that were stable in r²SCAN or might become so, and the hybrid hasn't tested any other charge. The valence-band top is the perfect cell's highest level, moved by r²SCAN's step from its k-point to the true top, and the gap of 2.5 eV is HSE06's by our DFT code. These values leave out spin–orbit coupling, which narrows the ground state's gap by 0.05 eV.", "As the Fermi level rises through the gap, the defect's charge goes from +1 to −1. (+1/−1) lies 0.99 eV above the valence-band top and 1.49 eV below the conduction-band bottom. It takes more than one electron at once (negative U), and there the charge 0 lies 0.25 eV higher.", "Counting from the valence-band top, the study from r²SCAN+rVV10's energies, in the same gap, has (+1/0) at 0.80 eV; (0/−1) at 0.86 eV. That study's energy at a charge of 0 isn't plain r²SCAN's, whose self-interaction tends to spread a carrier. The trapped hole's energy is taken from its orbital, as calculated in the same structure without that carrier.", "At a charge of +1, it has 1 Th at 2.97 Å, 3 Ba at 3.16 to 3.28 Å and 2 S at 3.22 to 3.55 Å, where S had 2 S at 2.10 to 3.72 Å, 1 Th at 2.89 Å and 3 Ba at 3.25 to 3.30 Å, and one S atom has moved 1.1 Å away from the defect's site. At a charge of −1, it has 1 Th at 3.03 Å, 3 Ba at 3.05 to 3.42 Å, 2 S at 3.11 to 3.20 Å and 1 Se at 3.43 Å, where S had 1 S at 2.10 Å, 1 Th at 2.89 Å and 2 Ba at 3.25 Å, and lies 0.7 Å off the site.", "With self-interaction taken out, the study in r²SCAN traps a hole 0.86 eV from the valence-band top, at a charge of 0. Methods can differ by half an eV or more on such a carrier, even on one structure.", "HSE06 often makes so wide a gap too narrow, by a few tenths of an eV or, in the widest, by over 2 eV, so levels may lie further from one edge or both than is given, and one just inside the true gap may be missed."]}, "run_times": {"this_property": ["Our DFT code, r²SCAN single point, 2 runs (11 atoms): 14 s (32 k-points) and 29 s (135 k-points) on 4 vCPUs (Intel Xeon).", "Our DFT code, r²SCAN single point with band energies, 4 runs (11 atoms): from 14 s (32 k-points, bands at 17 k-points) to 38 s (32 k-points, bands at 57 k-points) on 4 vCPUs, summing to 93 s.", "Our DFT code, HSE06 single point with band energies (11 atoms, 32 k-points, bands at 2 k-points): 1.9 min on 16 vCPUs (Intel Xeon).", "Our DFT code, r²SCAN DFPT Γ-point phonons, permittivity and Born charges with their ground state (11 atoms, 45 k-points, further k-points of its own for the field's response): 35 s on 16 vCPUs (AMD EPYC).", "pydefect, finite-size charge corrections, 27 runs: 2 s each on 4 vCPUs, summing to 54 s.", "Its runs, timed or not, include those on the perfect crystal, and the semilocal search for the defect's structures."]}}